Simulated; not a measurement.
{"material": "Si₀.₇₅Ge₀.₂₅/Si₀.₉₆₈₇₅Sn₀.₀₃₁₂₅ on Si(110)", "family": "junctions of silicon, germanium and tin", "design": {"substrate": "Si", "face": "110", "first": "Si0.75Ge0.25", "second": "Si0.96875Sn0.03125"}, "junction": "Si₀.₇₅Ge₀.₂₅/Si₀.₉₆₈₇₅Sn₀.₀₃₁₂₅ on Si(110)", "substrate": "Si", "face": "110", "method": "VASP. Each layer is strained to the substrate's lattice and relaxed in r²SCAN+rVV10. Its band edges are HSE06's, plus the shift that spin–orbit coupling gives the valence edge in r²SCAN. A superlattice of the two, relaxed in r²SCAN, lines them up. An alloy's conduction edge is the centre of its lowest unfolded valley. Its valence edge comes from the centre of its cell's three top levels, split again by the standard three-band formula, with its parents' calculated splitting under this strain and the cell's own strength of spin–orbit coupling.", "check_against_measurements": {"summary": "Against 19 measured junctions on (001), the barrier for holes missed by 0.10 eV on average, which passed narrowly. Most were measured by only one laboratory each, 17 have pure silicon as one side, and only three differ in tin, by up to 10%. The four barriers for electrons all join silicon to alloys with at most 35% germanium, so those in germanium-rich or tin alloys are unchecked, as are junctions of germanium with its tin alloys, the (110) face and the gaps.", "properties": {"barrier for holes": {"bar": "met", "least_change_taken_as_resolved": "0.2 eV"}, "barrier for electrons": {"bar": "missed, with only four measured junctions against the six needed, though those were 0.05 eV off on average", "least_change_taken_as_resolved": "0.2 eV"}}}, "limits": "The atoms are at rest and the interfaces abrupt. Each layer is taken as coherent and uniform, whether or not it could be grown so. This method's gaps are mostly too small, by up to about 0.3 eV in cubic III–V compounds, 0.5 in cubic II–VI ones and 0.9 in ZnO, so it can close a narrow gap that is really open. Against the centre of the top levels in cells of 256 atoms, in r²SCAN without spin–orbit coupling, an alloy's valence edge was mostly within 0.04 eV, but up to 0.12 too low in alloys of very unlike anions, whose highest, partly localised level lay up to 0.18 above it. The small cell also mixes the valleys, so the conduction edge can lie 0.3 eV above the cell's lowest level, and is then uncertain by about 0.1.", "definition": "A barrier is the step in energy that a carrier meets in passing from the first layer into the second, as the mean of the superlattice's two interfaces. For electrons it is the second layer's conduction edge less the first's, and for holes the first layer's valence edge less the second's.", "barriers_eV": {"HSE06": {"electrons": -0.089, "holes": 0.124}, "HSE06 with spin–orbit coupling": {"electrons": -0.089, "holes": 0.13}}, "alignment_as_calculated": "of type II, with electrons in the second layer and holes in the first, whose edges lie 0.82 eV apart, though its smaller barrier is near enough to zero for the method's error to change the type", "first_layer": {"material": "Si0.75Ge0.25", "cell": "one special quasirandom structure of 32 atoms", "unstrained_a_by_Vegards_law_A": 5.486, "mean_strain_in_plane_percent": -0.98, "strain_along_growth_axis_percent": 0.31, "mean_tensile_stress_in_plane_GPa": -1.9, "mean_bond_lengths_A": {"Ge–Ge": 2.415, "Si–Ge": 2.379, "Si–Si": 2.346}, "band_gap_eV": {"HSE06": 0.936, "HSE06 with spin–orbit coupling": 0.907}, "HSE06_valleys_above_conduction_edge_eV": {"Δ": [0.09, 0.09, 0.0], "X": [0.18, 0.21, 0.06], "L": [0.98, 0.99, 0.82, 0.83], "Γ": [2.1]}, "splitting_of_top_two_valence_bands_from_its_parents_under_this_strain_eV": 0.058, "small_cells_own_highest_level_above_the_valence_edge_eV": -0.004, "structure_before_relaxing": {"cell_A": [[7.682, 0.0, 0.0], [0.0, 10.864, 0.0], [0.0, 0.0, 7.805]], "symbols": ["Si", "Si", "Si", "Ge", "Si", "Si", "Si", "Si", "Ge", "Si", "Si", "Si", "Ge", "Si", "Si", "Si", "Si", "Si", "Si", "Si", "Si", "Ge", "Ge", "Si", "Ge", "Si", "Ge", "Si", "Si", "Ge", "Si", "Si"], "positions_A": [[0.0, 0.0, 0.976], [0.0, 1.358, 2.927], [1.92, 2.716, 2.927], [1.92, 4.074, 0.976], [0.0, 0.0, 4.878], [0.0, 1.358, 6.829], [1.92, 2.716, 6.829], [1.92, 4.074, 4.878], [0.0, 5.432, 0.976], [0.0, 6.79, 2.927], [1.92, 8.148, 2.927], [1.92, 9.506, 0.976], [0.0, 5.432, 4.878], [0.0, 6.79, 6.829], [1.92, 8.148, 6.829], [1.92, 9.506, 4.878], [3.841, 0.0, 0.976], [3.841, 1.358, 2.927], [5.762, 2.716, 2.927], [5.762, 4.074, 0.976], [3.841, 0.0, 4.878], [3.841, 1.358, 6.829], [5.762, 2.716, 6.829], [5.762, 4.074, 4.878], [3.841, 5.432, 0.976], [3.841, 6.79, 2.927], [5.762, 8.148, 2.927], [5.762, 9.506, 0.976], [3.841, 5.432, 4.878], [3.841, 6.79, 6.829], [5.762, 8.148, 6.829], [5.762, 9.506, 4.878]]}, "structure_after_relaxing": {"cell_A": [[7.682, 0.0, 0.0], [0.0, 10.864, 0.0], [0.0, 0.0, 7.782]], "symbols": ["Si", "Si", "Si", "Ge", "Si", "Si", "Si", "Si", "Ge", "Si", "Si", "Si", "Ge", "Si", "Si", "Si", "Si", "Si", "Si", "Si", "Si", "Ge", "Ge", "Si", "Ge", "Si", "Ge", "Si", "Si", "Ge", "Si", "Si"], "positions_A": [[0.008, 0.01, 0.976], [-0.003, 1.342, 2.925], [1.92, 2.678, 2.946], [1.912, 4.02, 0.976], [0.003, 0.006, 4.86], [0.022, 1.331, 6.802], [1.9, 2.704, 6.78], [1.935, 4.045, 4.859], [-0.018, 5.465, 0.977], [0.024, 6.815, 2.923], [1.92, 8.163, 2.923], [1.918, 9.501, 0.983], [0.006, 5.444, 4.86], [-0.002, 6.831, 6.805], [1.902, 8.186, 6.807], [1.914, 9.506, 4.855], [3.835, -0.015, 0.996], [3.845, 1.337, 2.922], [5.763, 2.7, 2.922], [5.768, 4.052, 1.004], [3.839, -0.021, 4.841], [3.817, 1.322, 6.806], [5.782, 2.73, 6.806], [5.745, 4.071, 4.832], [3.857, 5.437, 0.999], [3.817, 6.795, 2.946], [5.762, 8.168, 2.926], [5.765, 9.527, 0.957], [3.834, 5.415, 4.839], [3.844, 6.809, 6.78], [5.781, 8.193, 6.804], [5.769, 9.531, 4.882]]}}, "second_layer": {"material": "Si0.96875Sn0.03125", "cell": "one special quasirandom structure of 32 atoms", "unstrained_a_by_Vegards_law_A": 5.466, "mean_strain_in_plane_percent": -0.62, "strain_along_growth_axis_percent": 0.28, "mean_tensile_stress_in_plane_GPa": -1.3, "mean_bond_lengths_A": {"Si–Si": 2.35, "Si–Sn": 2.511}, "band_gap_eV": {"HSE06": 0.971, "HSE06 with spin–orbit coupling": 0.948}, "HSE06_valleys_above_conduction_edge_eV": {"Δ": [0.07, 0.07, 0.0], "X": [0.17, 0.17, 0.08], "L": [1.16, 1.16, 1.05, 1.05], "Γ": [2.1]}, "splitting_of_top_two_valence_bands_from_its_parents_under_this_strain_eV": 0.041, "small_cells_own_highest_level_above_the_valence_edge_eV": 0.004, "structure_before_relaxing": {"cell_A": [[7.682, 0.0, 0.0], [0.0, 10.864, 0.0], [0.0, 0.0, 7.759]], "symbols": ["Si", "Si", "Si", "Si", "Si", "Si", "Si", "Si", "Si", "Si", "Si", "Si", "Si", "Si", "Si", "Si", "Si", "Si", "Si", "Si", "Si", "Si", "Si", "Si", "Si", "Si", "Si", "Si", "Si", "Sn", "Si", "Si"], "positions_A": [[0.0, 0.0, 0.97], [0.0, 1.358, 2.91], [1.92, 2.716, 2.91], [1.92, 4.074, 0.97], [0.0, 0.0, 4.849], [0.0, 1.358, 6.789], [1.92, 2.716, 6.789], [1.92, 4.074, 4.849], [0.0, 5.432, 0.97], [0.0, 6.79, 2.91], [1.92, 8.148, 2.91], [1.92, 9.506, 0.97], [0.0, 5.432, 4.849], [0.0, 6.79, 6.789], [1.92, 8.148, 6.789], [1.92, 9.506, 4.849], [3.841, 0.0, 0.97], [3.841, 1.358, 2.91], [5.762, 2.716, 2.91], [5.762, 4.074, 0.97], [3.841, 0.0, 4.849], [3.841, 1.358, 6.789], [5.762, 2.716, 6.789], [5.762, 4.074, 4.849], [3.841, 5.432, 0.97], [3.841, 6.79, 2.91], [5.762, 8.148, 2.91], [5.762, 9.506, 0.97], [3.841, 5.432, 4.849], [3.841, 6.79, 6.789], [5.762, 8.148, 6.789], [5.762, 9.506, 4.849]]}, "structure_after_relaxing": {"cell_A": [[7.682, 0.0, 0.0], [0.0, 10.864, 0.0], [0.0, 0.0, 7.751]], "symbols": ["Si", "Si", "Si", "Si", "Si", "Si", "Si", "Si", "Si", "Si", "Si", "Si", "Si", "Si", "Si", "Si", "Si", "Si", "Si", "Si", "Si", "Si", "Si", "Si", "Si", "Si", "Si", "Si", "Si", "Sn", "Si", "Si"], "positions_A": [[0.0, 0.03, 0.988], [0.0, 1.353, 2.907], [1.901, 2.691, 2.907], [1.9, 4.043, 0.988], [0.0, 0.03, 4.826], [-0.0, 1.357, 6.783], [1.921, 2.718, 6.783], [1.9, 4.043, 4.826], [-0.0, 5.439, 0.971], [-0.0, 6.787, 2.907], [1.918, 8.148, 2.907], [1.902, 9.531, 0.988], [-0.0, 5.439, 4.843], [-0.0, 6.793, 6.783], [1.807, 8.251, 6.783], [1.902, 9.531, 4.826], [3.841, 0.004, 0.969], [3.841, 1.354, 2.907], [5.781, 2.691, 2.907], [5.782, 4.043, 0.988], [3.841, 0.004, 4.845], [3.841, 1.355, 6.783], [5.761, 2.718, 6.783], [5.782, 4.043, 4.826], [3.841, 5.335, 1.085], [3.841, 6.783, 2.907], [5.764, 8.148, 2.907], [5.78, 9.531, 0.988], [3.841, 5.335, 4.729], [3.841, 6.783, 6.783], [5.875, 8.251, 6.783], [5.78, 9.531, 4.826]]}}, "superlattice_before_relaxing": {"cell_A": [[7.682, 0.0, 0.0], [0.0, 10.864, 0.0], [0.0, 0.0, 31.068]], "symbols": ["Si", "Si", "Si", "Ge", "Si", "Si", "Si", "Si", "Ge", "Si", "Si", "Si", "Ge", "Si", "Si", "Si", "Si", "Si", "Si", "Si", "Si", "Ge", "Ge", "Si", "Ge", "Si", "Ge", "Si", "Si", "Ge", "Si", "Si", "Si", "Si", "Si", "Ge", "Si", "Si", "Si", "Si", "Ge", "Si", "Si", "Si", "Ge", "Si", "Si", "Si", "Si", "Si", "Si", "Si", "Si", "Ge", "Ge", "Si", "Ge", "Si", "Ge", "Si", "Si", "Ge", "Si", "Si", "Si", "Si", "Si", "Si", "Si", "Si", "Si", "Si", "Si", "Si", "Si", "Si", "Si", "Si", "Si", "Si", "Si", "Si", "Si", "Si", "Si", "Si", "Si", "Si", "Si", "Si", "Si", "Si", "Si", "Sn", "Si", "Si", "Si", "Si", "Si", "Si", "Si", "Si", "Si", "Si", "Si", "Si", "Si", "Si", "Si", "Si", "Si", "Si", "Si", "Si", "Si", "Si", "Si", "Si", "Si", "Si", "Si", "Si", "Si", "Si", "Si", "Sn", "Si", "Si"], "positions_A": [[0.008, 0.01, 0.976], [7.679, 1.342, 2.925], [1.92, 2.678, 2.946], [1.912, 4.02, 0.976], [0.003, 0.006, 4.86], [0.022, 1.331, 6.802], [1.9, 2.704, 6.78], [1.935, 4.045, 4.859], [7.664, 5.465, 0.977], [0.024, 6.815, 2.923], [1.92, 8.163, 2.923], [1.918, 9.501, 0.983], [0.006, 5.444, 4.86], [7.68, 6.831, 6.805], [1.902, 8.186, 6.807], [1.914, 9.506, 4.855], [3.835, 10.849, 0.996], [3.845, 1.337, 2.922], [5.763, 2.7, 2.922], [5.768, 4.052, 1.004], [3.839, 10.843, 4.841], [3.817, 1.322, 6.806], [5.782, 2.73, 6.806], [5.745, 4.071, 4.832], [3.857, 5.437, 0.999], [3.817, 6.795, 2.946], [5.762, 8.168, 2.926], [5.765, 9.527, 0.957], [3.834, 5.415, 4.839], [3.844, 6.809, 6.78], [5.781, 8.193, 6.804], [5.769, 9.531, 4.882], [0.008, 0.01, 8.758], [7.679, 1.342, 10.708], [1.92, 2.678, 10.728], [1.912, 4.02, 8.758], [0.003, 0.006, 12.643], [0.022, 1.331, 14.584], [1.9, 2.704, 14.563], [1.935, 4.045, 12.641], [7.664, 5.465, 8.759], [0.024, 6.815, 10.705], [1.92, 8.163, 10.705], [1.918, 9.501, 8.765], [0.006, 5.444, 12.643], [7.68, 6.831, 14.588], [1.902, 8.186, 14.589], [1.914, 9.506, 12.638], [3.835, 10.849, 8.779], [3.845, 1.337, 10.704], [5.763, 2.7, 10.705], [5.768, 4.052, 8.786], [3.839, 10.843, 12.623], [3.817, 1.322, 14.588], [5.782, 2.73, 14.588], [5.745, 4.071, 12.614], [3.857, 5.437, 8.781], [3.817, 6.795, 10.729], [5.762, 8.168, 10.708], [5.765, 9.527, 8.739], [3.834, 5.415, 12.622], [3.844, 6.809, 14.563], [5.781, 8.193, 14.586], [5.769, 9.531, 12.664], [0.0, 0.03, 16.552], [0.0, 1.353, 18.472], [1.901, 2.691, 18.472], [1.9, 4.043, 16.553], [0.0, 0.03, 20.391], [0.0, 1.357, 22.347], [1.921, 2.718, 22.347], [1.9, 4.043, 20.391], [0.0, 5.439, 16.536], [0.0, 6.787, 18.472], [1.918, 8.148, 18.472], [1.902, 9.531, 16.553], [0.0, 5.439, 20.407], [0.0, 6.793, 22.347], [1.807, 8.251, 22.347], [1.902, 9.531, 20.39], [3.841, 0.004, 16.534], [3.841, 1.354, 18.472], [5.781, 2.691, 18.472], [5.782, 4.043, 16.553], [3.841, 0.004, 20.41], [3.841, 1.355, 22.347], [5.761, 2.718, 22.347], [5.782, 4.043, 20.391], [3.841, 5.335, 16.65], [3.841, 6.783, 18.472], [5.764, 8.148, 18.472], [5.78, 9.531, 16.553], [3.841, 5.335, 20.293], [3.841, 6.783, 22.347], [5.875, 8.251, 22.347], [5.78, 9.531, 20.39], [0.0, 0.03, 24.304], [0.0, 1.353, 26.223], [1.901, 2.691, 26.223], [1.9, 4.043, 24.304], [0.0, 0.03, 28.142], [0.0, 1.357, 30.099], [1.921, 2.718, 30.099], [1.9, 4.043, 28.142], [0.0, 5.439, 24.287], [0.0, 6.787, 26.223], [1.918, 8.148, 26.223], [1.902, 9.531, 24.304], [0.0, 5.439, 28.159], [0.0, 6.793, 30.099], [1.807, 8.251, 30.099], [1.902, 9.531, 28.142], [3.841, 0.004, 24.285], [3.841, 1.354, 26.223], [5.781, 2.691, 26.223], [5.782, 4.043, 24.304], [3.841, 0.004, 28.161], [3.841, 1.355, 30.099], [5.761, 2.718, 30.099], [5.782, 4.043, 28.142], [3.841, 5.335, 24.401], [3.841, 6.783, 26.223], [5.764, 8.148, 26.223], [5.78, 9.531, 24.304], [3.841, 5.335, 28.045], [3.841, 6.783, 30.099], [5.875, 8.251, 30.099], [5.78, 9.531, 28.142]]}, "superlattice_after_relaxing": {"cell_A": [[7.682, 0.0, 0.0], [0.0, 10.864, 0.0], [0.0, 0.0, 31.068]], "symbols": ["Si", "Si", "Si", "Ge", "Si", "Si", "Si", "Si", "Ge", "Si", "Si", "Si", "Ge", "Si", "Si", "Si", "Si", "Si", "Si", "Si", "Si", "Ge", "Ge", "Si", "Ge", "Si", "Ge", "Si", "Si", "Ge", "Si", "Si", "Si", "Si", "Si", "Ge", "Si", "Si", "Si", "Si", "Ge", "Si", "Si", "Si", "Ge", "Si", "Si", "Si", "Si", "Si", "Si", "Si", "Si", "Ge", "Ge", "Si", "Ge", "Si", "Ge", "Si", "Si", "Ge", "Si", "Si", "Si", "Si", "Si", "Si", "Si", "Si", "Si", "Si", "Si", "Si", "Si", "Si", "Si", "Si", "Si", "Si", "Si", "Si", "Si", "Si", "Si", "Si", "Si", "Si", "Si", "Si", "Si", "Si", "Si", "Sn", "Si", "Si", "Si", "Si", "Si", "Si", "Si", "Si", "Si", "Si", "Si", "Si", "Si", "Si", "Si", "Si", "Si", "Si", "Si", "Si", "Si", "Si", "Si", "Si", "Si", "Si", "Si", "Si", "Si", "Si", "Si", "Sn", "Si", "Si"], "positions_A": [[0.005, 0.059, 1.008], [7.679, 1.339, 2.975], [1.914, 2.665, 2.973], [1.895, 3.98, 0.988], [0.005, -0.017, 4.885], [0.023, 1.323, 6.815], [1.899, 2.702, 6.791], [1.938, 4.049, 4.872], [7.659, 5.451, 0.953], [0.022, 6.811, 2.903], [1.921, 8.164, 2.91], [1.901, 9.546, 0.99], [0.007, 5.449, 4.857], [7.68, 6.826, 6.814], [1.902, 8.18, 6.82], [1.916, 9.489, 4.861], [3.837, 10.883, 0.953], [3.846, 1.331, 2.917], [5.771, 2.687, 2.942], [5.785, 3.992, 0.995], [3.838, 10.832, 4.837], [3.816, 1.316, 6.805], [5.784, 2.727, 6.808], [5.743, 4.077, 4.837], [3.863, 5.343, 1.122], [3.817, 6.789, 2.987], [5.76, 8.171, 2.915], [5.782, 9.567, 0.962], [3.833, 5.424, 4.881], [3.845, 6.805, 6.818], [5.781, 8.187, 6.819], [5.767, 9.516, 4.889], [0.008, 0.007, 8.771], [7.678, 1.331, 10.721], [1.919, 2.665, 10.747], [1.912, 4.011, 8.778], [0.006, 0.006, 12.661], [0.026, 1.34, 14.597], [1.899, 2.735, 14.613], [1.935, 4.034, 12.658], [7.664, 5.461, 8.774], [0.023, 6.814, 10.725], [1.92, 8.163, 10.716], [1.916, 9.498, 8.774], [0.007, 5.436, 12.663], [7.683, 6.805, 14.63], [1.903, 8.168, 14.596], [1.913, 9.5, 12.653], [3.834, 10.845, 8.785], [3.845, 1.326, 10.718], [5.764, 2.689, 10.713], [5.77, 4.042, 8.797], [3.836, 10.843, 12.649], [3.812, 1.329, 14.617], [5.782, 2.737, 14.601], [5.745, 4.063, 12.618], [3.859, 5.428, 8.809], [3.817, 6.795, 10.747], [5.762, 8.172, 10.729], [5.766, 9.525, 8.752], [3.832, 5.405, 12.625], [3.841, 6.779, 14.572], [5.779, 8.167, 14.608], [5.77, 9.528, 12.696], [0.004, -0.017, 16.521], [0.0, 1.355, 18.421], [1.907, 2.703, 18.445], [1.915, 4.083, 16.54], [-0.001, 0.053, 20.366], [-0.0, 1.364, 22.333], [1.922, 2.721, 22.335], [1.898, 4.038, 20.376], [0.003, 5.454, 16.557], [0.001, 6.792, 18.49], [1.916, 8.148, 18.485], [1.918, 9.486, 16.546], [-0.0, 5.434, 20.408], [0.0, 6.798, 22.338], [1.806, 8.258, 22.335], [1.899, 9.548, 20.385], [3.838, -0.031, 16.578], [3.841, 1.358, 18.476], [5.775, 2.704, 18.451], [5.766, 4.102, 16.562], [3.842, 0.015, 20.413], [3.841, 1.36, 22.347], [5.76, 2.722, 22.343], [5.784, 4.037, 20.383], [3.837, 5.431, 16.531], [3.839, 6.791, 18.432], [5.766, 8.148, 18.481], [5.765, 9.493, 16.548], [3.842, 5.326, 20.247], [3.841, 6.787, 22.305], [5.877, 8.258, 22.333], [5.783, 9.546, 20.383], [0.0, 0.034, 24.291], [0.001, 1.363, 26.21], [1.902, 2.703, 26.204], [1.901, 4.051, 24.285], [-0.002, 0.03, 28.124], [-0.003, 1.347, 30.087], [1.921, 2.688, 30.048], [1.9, 4.052, 28.125], [0.001, 5.443, 24.272], [0.001, 6.789, 26.203], [1.918, 8.15, 26.213], [1.903, 9.533, 24.296], [-0.001, 5.446, 28.137], [-0.004, 6.821, 30.055], [1.804, 8.269, 30.095], [1.903, 9.536, 28.128], [3.841, 0.008, 24.279], [3.84, 1.363, 26.21], [5.78, 2.701, 26.214], [5.781, 4.052, 24.294], [3.843, 0.003, 28.136], [3.844, 1.347, 30.071], [5.761, 2.711, 30.086], [5.782, 4.05, 28.137], [3.84, 5.346, 24.374], [3.84, 6.783, 26.208], [5.764, 8.146, 26.203], [5.779, 9.534, 24.291], [3.842, 5.346, 28.044], [3.845, 6.809, 30.096], [5.878, 8.279, 30.078], [5.779, 9.535, 28.111]]}, "run_times": ["r²SCAN+rVV10 relaxation of a strained layer in VASP, 2 runs (32 atoms): 726 to 1,089 s each on 16 vCPUs (AMD EPYC).", "r²SCAN and HSE06 levels of a strained layer in VASP, 2 runs (32 atoms): 373 to 1,033 s each on 16 vCPUs (AMD EPYC).", "r²SCAN levels of a strained layer, without and with spin–orbit coupling, in VASP, 2 runs (32 atoms): 279 to 288 s each on 16 vCPUs (AMD EPYC).", "r²SCAN relaxation of the superlattice in VASP (128 atoms): 788 s on 60 vCPUs (AMD EPYC)."]}